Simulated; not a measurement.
{"formula": "CsCuF3", "space_group": "I4/mcm", "property": "magnetic ordering temperature, exchange couplings and magnons", "method": {"name": "r²SCAN+U (U = 3 eV on Cu) fit to collinear orders' energies, with a classical Monte Carlo", "program": "The DFT code and UppASD 6.0.2", "known_error": "Our tests had too few crystals with such spins to give its error."}, "notes": ["The couplings are from the energies of collinear orders, with the relaxed crystal held. 14 runs were made, in cells of up to 20 atoms. The k-meshes have 30 to 75 points.", "The Curie–Weiss temperature is much rougher than an ordering temperature, and can have the wrong sign where couplings compete.", "With the same couplings, quantum spins S would have mean-field and Curie–Weiss temperatures (S + 1)/S times as large as these classical ones.", "With a U the couplings and magnons may still be too strong. Classical spins order too low, which can hide that in the temperature.", "The remaining notes are on the crystal's structure and ground state.", "In our tests on five chlorides and bromides, the gap in r²SCAN with a U was up to 1.5 eV too narrow. We have tested no fluoride, whose gap may be several eV too narrow.", "r²SCAN+U can choose the wrong magnetic order, or give one to a crystal that really has none."], "structure": {"cell": {"a": 6.396, "c": 7.922}, "sites": [["Cs", "4a", 0, 0, 0.25], ["Cu", "4d", 0, 0.5, 0], ["F", "4b", 0, 0.5, 0.25], ["F", "8h", 0.2057, 0.7057, 0]], "relaxed_in": "r²SCAN+U (U = 3 eV on Cu)", "starting_structure": "a calculated one, made by putting other elements into a structure from the Materials Project or the Crystallography Open Database and relaxing it with the learned potential PET-OMat"}, "values": {"neel_temperature_K": null}, "ground_state": {"method": "r²SCAN+U", "program": "dft", "energy_above_hull_meV_per_atom": 4, "magnetic_order": "antiferromagnetic"}, "notes_on_the_results": {"notes": ["Without a U, this fit gave KCuF₃ five times its measured temperature, so with spins on Cu none of the figures below is given as a value.", "They are fitted to E = −Σ J e·e over pairs of unit vectors, so a positive J favours parallel spins. There are 7 couplings, out to 7.9 Å, which take in those of longer bonds. Of the couplings, 3 are too small to tell from none, and taken as none. The fit misses the energies by 0.01 meV per spin, where those energies span 46 meV per spin. The spins are Cu 1.0 μB, by the orders' net moments.", "The chief couplings in meV, each with the first atom's number of such neighbours and how their spins lie: Cu–Cu −22.0 (2 at 3.96 Å, opposed), +0.27 (4 at 4.52 Å, parallel), −0.39 (4 at 6.01 Å, opposed), −0.22 (2 at 7.92 Å, parallel).", "All of one atom's couplings add up to: Cu +46.2 meV. In such a sum each counts as positive where it favours this order. In the model, parallel spins lie 46 meV per spin above this order, with the structure held.", "In the model this order is stable against every small turn, so no spiral, canting or other order lies lower.", "In a classical Monte Carlo (UppASD) it orders at 56 K, against 179 K in mean field. The Curie–Weiss temperature is −174 K for these classical spins.", "Magnons, by UppASD's linear spin-wave theory without anisotropy: their band is 94 meV wide, and long waves travel at 54 km/s in the fastest direction and 11 in the slowest."]}, "run_times": {"this_property": ["r²SCAN+U single point, 13 runs (spin-polarised): from 11 s (10 atoms, 75 k-points) to 31 s (20 atoms, 32 k-points) on 4 vCPUs, summing to 5.1 min.", "r²SCAN+U single point (20 atoms, 30 k-points, spin-polarised): 17 s on 16 vCPUs (Intel Xeon).", "UppASD, classical Heisenberg Monte Carlo temperature scan with the model's ground state and spin waves (4 spins and 24 couplings per cell, supercells of some thousands of spins): 19 s on 16 vCPUs (Intel Xeon).", "Together these used 30 vCPU-minutes."]}}